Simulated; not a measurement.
{"formula": "RaCo2(AsO4)2", "space_group": "R-3", "property": "band gap", "method": {"name": "HSE06, without phonons or spin–orbit coupling, but for the values that name the coupling", "program": "dft", "known_error": "In our tests on 44 magnetic insulators of 3d metals, HSE06 missed the measured gap, mostly an edge of absorption, by 0.7 eV on average, and was usually too wide."}, "notes": ["The least direct gap is taken within one spin.", "HSE06's band edges were sought on its k-mesh, at points where the ground state's bands lie at or near their edges, and where its own levels pointed to a narrower gap. So a place that symmetry doesn't fix is usually taken from those bands, and is only rough.", "Excitations within a partly filled d shell can absorb light far below this gap.", "That is with the moments along c, and is only an estimate, since a magnet's band edges may be other states in the two methods.", "Coordinates of k are in the reciprocal axes of the conventional cell.", "The remaining notes are on the crystal's structure and ground state.", "Nearly all the compounds of Ra from which the hull is built are copies of like elements' compounds, so a missing competing phase is likelier than usual.", "r²SCAN+U can choose the wrong magnetic order, or give one to a crystal that really has none."], "caution": "The crystal's structure or ground state is in some doubt; see the notes after the results.", "values": {"band_gap_eV": 3.67, "gap_type": "between opposite spins", "valence_top_at": "near k = (0.62, −0.29, 0.87)", "conduction_bottom_at": "Γ", "least_direct_gap_eV": 4.08, "least_direct_gap_at": "Γ", "band_gap_with_spin_orbit_eV": 3.67, "sizes_of_the_largest_moments_within_atomic_spheres_μB": {"Co": 2.64}}, "structure": {"cell": {"a": 5.03, "c": 24.249}, "sites": [["Ra", "3a", 0, 0, 0], ["Co", "6c", 0, 0, 0.1695], ["As", "6c", 0, 0, 0.4281], ["O", "6c", 0, 0, 0.3595], ["O", "18f", 0.0049, 0.3481, 0.2168]], "relaxed_in": "r²SCAN+U (U = 2.3 eV on Co)", "starting_structure": "a guess, made by putting other elements into another crystal's structure, with its cell estimated from like compounds, by learned potentials and a fit to DFT's volumes"}, "ground_state": {"method": "r²SCAN+U", "program": "dft", "energy_above_hull_meV_per_atom": 0, "band_gap_eV": 2.85, "band_gap_with_spin_orbit_eV": 2.85, "magnetic_order": "ferromagnetic", "kind_of_order_is_decided_in_this_method": false}, "notes_on_the_results": {"notes": ["The valence top is in the minority spin, and the conduction bottom in the other.", "Spin–orbit coupling doesn't change the gap in r²SCAN+U on this structure, and so is taken not to change HSE06's.", "The remaining notes are on the crystal's structure and ground state.", "The magnetic order is undecided, since the lowest states are too close to rank with confidence.", "The gap depends on the order: in r²SCAN+U and on the same k-points, another state, with opposed spins and no net moment, has a gap that is 0.16 eV wider."]}, "run_times": {"this_property": ["HSE06 single point with band energies (13 atoms, 49 k-points, bands at 5 k-points, spin-polarised): 35 s on 32 vCPUs (Intel Xeon)."]}}